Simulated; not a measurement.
{"formula": "Ca2Ni2In", "space_group": "Immm", "property": "electric field gradients and quadrupole couplings", "method": {"name": "r²SCAN", "program": "our DFT code", "known_error": "In our tests on 74 crystals, 83 quadrupole couplings of various elements lay typically 10% from the measured ones, and within 25% four times in five, though small ones can be far off."}, "notes": ["The gradients are for atoms at rest. Vzz is the tensor's principal value of largest size. A coupling is the size of eQVzz/h, for the isotope's tabulated quadrupole moment Q (Stone, IAEA, INDC(NDS)-0833, 2021).", "Spin–orbit coupling is left out, which can move the gradients at and beside In. In our tests it moved some heavy elements' by next to nothing, and Bi's in Bi₂Se₃ by over half.", "The gradient at Ni is less sure than the known error says. In our repeats of gradients over 0.3 × 10²¹ V/m² that passed our other checks, our DFT code's and VASP's sizes differed by over a quarter at 17 of 48 sites of Ni and 12 of 44 of Ir, against 4% of all others."], "caution": "Some of these results are doubtful; see the notes after them.", "values": {"sites": {"Ca": {"Vzz_1e21_V_per_m2": -1.94, "asymmetry": 0.99, "isotope": "43Ca", "quadrupole_coupling_size_MHz": 1.91, "highest_NQR_line_MHz": 0.367}, "Ni": {"Vzz_1e21_V_per_m2": -1.83, "asymmetry": 0.7, "isotope": "61Ni", "quadrupole_coupling_size_MHz": 7.16, "highest_NQR_line_MHz": 3.86}, "In": {"Vzz_1e21_V_per_m2": 13.5, "asymmetry": 0.41, "Vzz_axis": "along c", "isotope": "115In", "quadrupole_coupling_size_MHz": 251, "highest_NQR_line_MHz": 41.3}}}, "structure": {"cell": {"a": 4.246, "b": 5.543, "c": 8.841}, "sites": [["Ca", "4i", 0, 0, 0.2992], ["Ni", "4g", 0, 0.2824, 0], ["In", "2b", 0, 0.5, 0.5]], "relaxed_in": "r²SCAN", "starting_structure": "a calculated one from the Alexandria database"}, "ground_state": {"method": "r²SCAN", "program": "our DFT code", "energy_above_hull_meV_per_atom": 51, "magnetic_order": "none"}, "notes_on_the_results": {"notes": ["By Löwdin's projections, In's p orbital along the axis of Vzz holds 0.89 electrons, and the two across it 0.91 each on average. These counts move charge from anions to cations, so they compare only between sites with like neighbours, and to about 0.03 electron. In our tests an imbalance of under 0.2 electron followed the gradient poorly.", "At Ca and Ni, a coarser mesh of k-points may change the gradient by up to a quarter, or by 0.04 × 10²¹ V/m² where it is small.", "Where the asymmetry is near 1, Vzz's sign and axis say little.", "The remaining notes are on the crystal's structure and ground state.", "Another structure of this formula, one built by analogy with a form of Ca₂Pd₂In, in space group C2/c, lies 18 meV per atom below the crystal."]}, "run_times": {"this_property": ["Our DFT code, r²SCAN single point with electric field gradients (5 atoms, 4,000 k-points): 12 s on 16 vCPUs (AMD EPYC).", "Our DFT code, r²SCAN single point with electric field gradients (5 atoms, 1,944 k-points): 51 s on 4 vCPUs (Intel Xeon).", "Our DFT code, r²SCAN single point (5 atoms, 864 k-points): 27 s on 4 vCPUs (Intel Xeon).", "Together these used 8.4 vCPU-minutes."]}}